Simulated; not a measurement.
{"formula": "LaAl(BO3)2", "space_group": "R-3", "property": "elastic stiffness", "method": {"name": "r²SCAN, from the stresses under strains of about 1% with the atoms relaxed, at 0 K", "program": "dft", "known_error": "In our tests of r²SCAN on semiconductors and insulators without moments, the bulk modulus was typically 6% from the measured one (167 crystals), and the shear modulus 4%, mostly too high (57)."}, "notes": ["The constants are the independent ones, in Voigt's notation, with x along a and y in the plane of a and b.", "The first three moduli are a polycrystal's, as Hill's means of Reuss's and Voigt's bounds, and they give the sound speeds and the Debye temperature. The hydrostatic bulk modulus is a single crystal's, in the limit of zero pressure. The minimum conductivity is Cahill's estimate of what vibrations alone would carry in the same solid fully disordered, at high temperature, and isn't the crystal's.", "An elastically stable crystal can still have unstable vibrations.", "The remaining notes are on the crystal's structure and ground state.", "The gap in r²SCAN is typically 20 to 30% too narrow, by our tests."], "caution": "Some of these results are doubtful; see the notes after them.", "structure": {"cell": {"a": 4.804, "c": 15.83}, "sites": [["La", "3a", 0, 0, 0], ["Al", "3b", 0, 0, 0.5], ["B", "6c", 0, 0, 0.2341], ["O", "18f", 0.0205, 0.4199, 0.9046]], "relaxed_in": "r²SCAN", "starting_structure": "a calculated one from the Alexandria database"}, "values": {"bulk_modulus_GPa": 164, "shear_modulus_GPa": 61.7, "young_modulus_GPa": 164, "poisson_ratio": 0.33, "elastically_stable": true, "elastic_constants_GPa": {"C11": 346, "C12": 126, "C13": 108, "C33": 179, "C44": 46.5, "C14": 21.7, "C15": -33.1}, "density_g_per_cm3": 4.46, "hydrostatic_bulk_modulus_GPa": 154, "bulk_modulus_bounds_GPa": [154, 173], "shear_modulus_bounds_GPa": [47.6, 75.8], "universal_anisotropy_index": 3.1, "bulk_over_shear_modulus": 2.65, "young_moduli_along_x_y_z_GPa": [211, 211, 130], "linear_compressibilities_along_x_y_z_per_TPa": [1.16, 1.16, 4.17], "longitudinal_sound_speed_km_per_s": 7.42, "transverse_sound_speed_km_per_s": 3.72, "mean_sound_speed_km_per_s": 4.17, "debye_temperature_K": 566, "minimum_lattice_thermal_conductivity_W_per_m_K": 1.7}, "ground_state": {"method": "r²SCAN", "program": "dft", "energy_above_hull_meV_per_atom": 10, "magnetic_order": "none"}, "notes_on_the_results": {"notes": ["The crystal is so anisotropic that its polycrystal's shear modulus, and what follows from that, is only a rough guide."]}, "run_times": {"this_property": ["r²SCAN relaxation in a fixed cell for the elastic constants, 5 runs (10 atoms, 196 k-points): from 8 s to 19 s (both of those: 5 steps) on 16 vCPUs (AMD EPYC), summing to 65 s."]}}